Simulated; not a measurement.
{"formula": "Tl2Sc2TeS6", "space_group": "C2/m", "property": "electric field gradients and quadrupole couplings", "method": {"name": "r²SCAN+rVV10", "program": "dft", "known_error": "In our tests on 74 crystals, 83 quadrupole couplings of various elements lay typically 10% from the measured ones, and within 25% four times in five, though small ones can be far off."}, "notes": ["The gradients are for atoms at rest. Vzz is the tensor's principal value of largest size. A coupling is the size of eQVzz/h, for the isotope's tabulated quadrupole moment Q (Stone, IAEA, INDC(NDS)-0833, 2021). A site's number counts its element's sites in the structure's order.", "Spin–orbit coupling is left out, which can move the gradients at and beside Tl and Te. In our tests it moved some heavy elements' by next to nothing, and Bi's in Bi₂Se₃ by over half.", "We haven't compared a gradient at Tl with measurement, so the known error doesn't cover it.", "The remaining notes are on the crystal's structure and ground state.", "The gap in r²SCAN+rVV10 is typically 20 to 30% too narrow, by our tests.", "With spin–orbit coupling a gap in r²SCAN+rVV10 is usually too narrow, so it needn't be nearer the real one than the gap without."], "values": {"sites": {"Tl": {"Vzz_1e21_V_per_m2": -9.41, "asymmetry": 0.12}, "Sc": {"Vzz_1e21_V_per_m2": 0.52, "asymmetry": 0.05, "Vzz_axis": "at 51° to its shortest bond (to S)", "isotope": "45Sc", "quadrupole_coupling_size_MHz": 2.75, "highest_NQR_line_MHz": 0.589}, "Te": {"Vzz_1e21_V_per_m2": -5.54, "asymmetry": 0.06}, "S1": {"Vzz_1e21_V_per_m2": 8.89, "asymmetry": 0.12, "isotope": "33S", "quadrupole_coupling_size_MHz": 14.9, "highest_NQR_line_MHz": 7.48}, "S2": {"Vzz_1e21_V_per_m2": 10.7, "asymmetry": 0.17, "isotope": "33S", "quadrupole_coupling_size_MHz": 17.9, "highest_NQR_line_MHz": 8.98}}}, "structure": {"cell": {"a": 6.553, "b": 11.343, "c": 7.774, "beta": 106.49}, "sites": [["Tl", "4g", 0, 0.1669, 0], ["Sc", "4h", 0, 0.3323, 0.5], ["Te", "2c", 0, 0, 0.5], ["S", "4i", 0.2757, 0, 0.3079], ["S", "8j", 0.2352, 0.1687, 0.6926]], "relaxed_in": "r²SCAN+rVV10", "starting_structure": "a calculated one from the Alexandria database"}, "ground_state": {"method": "r²SCAN+rVV10", "program": "dft", "energy_above_hull_meV_per_atom": 19, "magnetic_order": "none"}, "run_times": {"this_property": ["r²SCAN+rVV10 single point with electric field gradients (11 atoms, 180 k-points): 15 s on 16 vCPUs (Intel Xeon)."]}}